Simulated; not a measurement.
{"formula": "YNbO4", "space_group": "C2/m", "property": "effective masses", "method": {"name": "r²SCAN without spin–orbit coupling or phonons, as the bare bands' conductivity masses, averaged over each edge's carriers at 300 K", "program": "The DFT code and BoltzTraP2 26.3.1", "known_error": "We have no test on bands as narrow as its holes', whose masses depend strongly on the functional, and whose real carriers often hop as small polarons, while in our tests the electrons' masses of 12 semiconductors were 8% off HSE06's."}, "notes": ["A carrier's mass is the harmonic mean over directions.", "The distance to the next band is the least at one k-point, among the states within 0.1 eV of the edge.", "Values are capped at 50 mₑ. A heavier mass is only rough, and the interpolation's noise can make it far too light.", "Coordinates of k are in the reciprocal axes of the conventional cell.", "The remaining notes are on the crystal's structure and ground state.", "In a wide-gap oxide of Ti, V, Nb, Ta, Mo or W, the gap in r²SCAN is typically 0 to 15% below the measured edge of absorption, by our tests."], "caution": "The crystal's structure or ground state is in some doubt; see the notes after the results.", "structure": {"cell": {"a": 13.476, "b": 3.975, "c": 7.14, "beta": 106.32}, "sites": [["Y", "4i", 0.1956, 0, 0.2866], ["Nb", "4i", 0.0974, 0, 0.7049], ["O", "4i", 0.0486, 0, 0.3682], ["O", "4i", 0.1329, 0, 0.9693], ["O", "4i", 0.2398, 0, 0.6391], ["O", "4i", 0.3778, 0, 0.3107]], "relaxed_in": "r²SCAN", "starting_structure": "a calculated one from the Open Quantum Materials Database"}, "values": {"electron_mass_mₑ": 1.3, "electron_masses_by_direction_mₑ": {"along b": 0.81, "at 19° from [101]": 1.5, "at 17° from [10−1]": 2.8}, "electron_density_of_states_mass_mₑ": 1.4, "effective_density_of_conduction_states_at_300_K_per_cm3": 4.3e+19, "conduction_bottom_at": "zone-boundary point k = (0, 0, 0.5)", "distance_to_the_next_conduction_band_eV": 0.39, "hole_mass_mₑ": 11, "hole_masses_by_direction_mₑ": {"along b": 4.6, "along c": 26, "normal to the bc plane": "over 50"}, "hole_density_of_states_mass_mₑ": 21, "effective_density_of_valence_states_at_300_K_per_cm3": 2.4e+21, "valence_top_at": "zone-boundary point k = (0.5, 0.5, 0)", "distance_to_the_next_valence_band_eV": 0.0}, "ground_state": {"method": "r²SCAN", "program": "dft", "energy_above_hull_meV_per_atom": 116, "magnetic_order": "none"}, "notes_on_the_results": {"notes": ["Holes, whose edge lies at the zone-boundary point k = (0.5, 0.5, 0): 4.56 mₑ along b, 26.2 along c and 63 normal to the bc plane, with a harmonic mean of 11.0. Their density-of-states mass, with all bands and valleys, is 20.7 mₑ. At the edge's own wavevector, the next band lies 0.01 eV lower. Among the states within 0.1 eV of the edge, that vertical distance falls to zero.", "The remaining notes are on the crystal's structure and ground state.", "The crystal lies 116 meV per atom above another structure of this formula, a measured one (COD 1530910) in space group C2/c."]}, "run_times": {"this_property": ["r²SCAN single point with band energies (12 atoms, 60 k-points, bands at 86 k-points): 12 s on 4 vCPUs (AMD EPYC).", "r²SCAN single point with band energies, 4 runs (12 atoms, 60 k-points): from 8 s (bands at 298 k-points) to 10 s (bands at 320 k-points) on 16 vCPUs (AMD EPYC), summing to 36 s.", "BoltzTraP2, band interpolation and Boltzmann transport (12 atoms, 6 bands, 531 irreducible k-points): 10 s on 4 vCPUs (Intel Xeon).", "Together these used 11 vCPU-minutes."]}}